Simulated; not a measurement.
{"formula": "Cu2HgSiSe3S", "space_group": "Cm", "property": "dielectric response", "method": {"name": "r²SCAN perturbation theory, at 0 K", "program": "dft"}, "notes": ["In our tests on crystals that have gaps under 1.5 eV and no Pb or Bi, the electronic permittivity was up to 40% off.", "Our six compounds of Cu had electronic permittivities 15 to 38% too high.", "The indices and the reflectance, at normal incidence, hold well below the gap and above the vibrations, and the polarisability is by Clausius and Mossotti's relation. A single permittivity is a mean over directions, and the single index and the reflectance follow from the mean electronic permittivity. The principal indices are listed lowest first, and the birefringence is their spread.", "Tensors have x along a and y in the plane of a and b, and a Born tensor is that of the atom at its site's listed position, with a row for each direction of the field. An element's sites are numbered in the structure's order.", "The listed frequencies are harmonic, at Γ and transverse, with each degenerate set given once. Stability away from Γ wasn't calculated.", "The static permittivity is for a cell that keeps its shape, so it leaves out any part from a piezoelectric strain.", "The values leave out spin–orbit coupling.", "The remaining notes are on the crystal's structure and ground state.", "r²SCAN puts Cu's and Ag's filled d levels too high, so such a compound's gap is typically 0.6 to 1.1 eV too narrow, and can close."], "caution": "Some of these results are doubtful; see the notes after them.", "structure": {"cell": {"a": 8.026, "b": 8.051, "c": 6.669, "beta": 126.51}, "sites": [["Cu", "4b", 0, 0.2351, 0], ["Hg", "2a", 0.501, 0, 0.4883], ["Si", "2a", 1.0006, 0, 0.4774], ["Se", "2a", 0.6435, 0, 0.2122], ["Se", "4b", 0.1289, 0.2204, 0.7511], ["S", "2a", 0.0912, 0, 0.2314]], "relaxed_in": "r²SCAN", "starting_structure": "a calculated one from the Open Quantum Materials Database"}, "values": {"static_permittivity": 15.5, "electronic_permittivity": 10.5, "ionic_permittivity": 5.08, "refractive_index": 3.23, "principal_refractive_indices": [3.126, 3.218, 3.354], "birefringence": 0.228, "reflectance_below_the_gap": 0.278, "electronic_polarisability_Å3_per_formula_unit": 31.4, "static_permittivity_tensor": [[17.4, 0, 0.5], [0, 16.6, 0], [0.5, 0, 12.6]], "electronic_permittivity_tensor": [[10.3, 0, 0.19], [0, 11.3, 0], [0.19, 0, 9.84]], "born_charges_e": [{"site": "Cu", "mean": 0.97, "tensor": [[1.03, -0.13, 0.03], [0.07, 0.97, 0.12], [0.07, 0.16, 0.91]]}, {"site": "Hg", "mean": 2.82, "tensor": [[3.12, 0, -0.12], [0, 3.27, 0], [-0.04, 0, 2.08]]}, {"site": "Si", "mean": 2.77, "tensor": [[3.03, 0, 0], [0, 2.89, 0], [-0.07, 0, 2.4]]}, {"site": "Se1", "mean": -1.85, "tensor": [[-2.87, 0, -0.37], [0, -1.11, 0], [-0.03, 0, -1.56]]}, {"site": "Se2", "mean": -1.8, "tensor": [[-0.95, -0.05, -0.04], [-0.01, -2.93, -0.39], [-0.06, -0.07, -1.51]]}, {"site": "S", "mean": -2.1, "tensor": [[-3.43, 0, 0.51], [0, -1.13, 0], [0.12, 0, -1.73]]}], "infrared_active_frequencies_cm-1": [34, 40, 51, 68, 102, 104, 130, 135, 140, 174, 177, 180, 184, 189, 196, 245, 262, 283, 374, 394, 464], "permittivity_that_each_adds": [0.93, 0.56, 0.3, 0.07, 0.04, 0.21, 0.61, 0.69, 0.53, 0.01, 0.0, 0.06, 0.03, 0.02, 0.03, 0.12, 0.03, 0.02, 0.31, 0.26, 0.24], "other_optical_frequencies_cm-1": [], "highest_polar_longitudinal_frequency_cm-1": 481}, "ground_state": {"method": "r²SCAN", "program": "dft", "energy_above_hull_meV_per_atom": 11, "magnetic_order": "none"}, "notes_on_the_results": {"notes": ["The k-mesh may be coarse for the vibrations. It wasn't refined further, since a small error in their forces would change the static permittivity by under 4%.", "The least direct gap is only 0.37 eV in r²SCAN, whose gaps are usually too narrow, so the electronic permittivity and the figures that follow from it may be too large. In our tests r²SCAN's ε∞ was 7% above measurement in GaAs, but 29% in Cu₂O, whose band edge has d states.", "Of the 5.08 that the ions add to the mean permittivity, 0.93 comes from the vibration at 34 cm⁻¹ (kinetic energy 53% Hg, 23% Se and 23% Cu), 0.69 from that at 135 cm⁻¹ (42% Se, 35% Cu and 19% Hg) and 0.61 from that at 130 cm⁻¹ (57% Cu and 27% Se). The polar vibrations' mean frequency, weighted by what each adds and taken over inverse squares, is 60 cm⁻¹.", "The lowest optical vibration's kinetic energy is 53% Hg, 23% Se and 23% Cu, and the highest one's 62% Si and 36% S."], "on_the_method": {"known_error": "In our tests against measurements, in r²SCAN, electronic permittivities over 5, in transition metals' compounds, were typically 16% too high (12 crystals), and static ones under 20 in those compounds were 13% off (10, mostly measured at room temperature)."}}, "run_times": {"this_property": ["r²SCAN DFPT Γ-point phonons, permittivity and Born charges with their ground state (8 atoms, 245 k-points, further k-points of its own for the field's response): 2.6 min on 16 vCPUs (AMD EPYC)."]}}